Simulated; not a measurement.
{"formula": "Sr2AgBiS4", "space_group": "P2/m", "property": "orbital make-up of the electronic states", "method": {"name": "r²SCAN+rVV10, with Löwdin's projections of the states", "program": "our DFT code", "known_error": "In our tests on 61 crystals, our DFT code and VASP agreed within 0.05 eV on a centre and 1 point on a share nine times in ten, but another choice of orbitals often changes a share by 10 to 60% of itself, and typically moves a centre by 0.1 eV, or by 0.3 for an early metal's d and 0.7 for a metal's p."}, "notes": ["Our DFT code projects the states on free atoms' orbitals, made orthogonal by Löwdin's method, and our own script averages over energy, so counts and shares are approximate.", "A shell's centre is the mean energy of the middle 80% of its filled states, over all its element's atoms, and its marks are the means around their 10% and 90% points. Its count includes its share of the bonds, so a formally empty shell has one too.", "Energies are from the valence-band top, and states are counted down to −12 eV, or −17 for Bi 6s, Bi 6p and S 3p. A shell may have gaps between its marks, so its centre is a mean and needn't be a level. Weight in a distant band can pull a mark far out, and the centre too.", "The shares of the highest filled and the lowest empty state are means over any states that are degenerate with them. Those within 0.3 eV can differ, since a flatter band nearby can outweigh that state.", "The rest of the states lies in shells that aren't named, such as most elements' outer s, or in no orbital, as between the atoms. Most metals' empty p shells aren't projected on, so their neighbours' counts and shares take in part of that weight.", "The empty d shell of Sr is projected on for the shares, and not for the counts.", "The d shell of Sr is wide enough to take in part of the neighbours' states, so its weight in the filled states can be too high.", "These states are calculated without spin–orbit coupling, which would split Bi 6p.", "The remaining notes are on the crystal's structure and ground state.", "r²SCAN+rVV10 puts Cu's and Ag's filled d levels too high, so such a compound's gap is typically 0.6 to 1.1 eV too narrow, and can close.", "With spin–orbit coupling a gap in r²SCAN+rVV10 is usually too narrow, so it needn't be nearer the real one than the gap without."], "structure": {"cell": {"a": 7.003, "b": 4.157, "c": 7.197, "beta": 109.83}, "sites": [["Ag", "1a", 0, 0, 0], ["Sr", "1e", 0.5, 0.5, 0], ["Sr", "1g", 0.5, 0, 0.5], ["Bi", "1f", 0, 0.5, 0.5], ["S", "2m", 0.2368, 0, 0.7427], ["S", "2n", 0.2344, 0.5, 0.249]], "relaxed_in": "r²SCAN+rVV10", "starting_structure": "a calculated one from the Alexandria database"}, "values": {"filled_shells": {"Ag 4d": {"electrons_per_atom": 9.9, "centre_eV": -2.52, "lower_mark_eV": -3.4, "upper_mark_eV": -0.8}, "Bi 6s": {"electrons_per_atom": 2.0, "centre_eV": -10.46, "lower_mark_eV": -13.6, "upper_mark_eV": -3.5}, "Bi 6p": {"electrons_per_atom": 2.1, "centre_eV": null, "lower_mark_eV": null, "upper_mark_eV": -2.8}, "S 3p": {"electrons_per_atom": 5.1, "centre_eV": -2.37, "lower_mark_eV": -4.2, "upper_mark_eV": -0.7}}, "shares_within_0.3_eV_of_the_valence_band_top_percent": {"S 3p": 66, "Ag 4d": 26, "Sr 4d": 4, "Bi 6p": 1, "the rest": 3}, "shares_within_0.3_eV_of_the_conduction_band_bottom_percent": {"Bi 6p": 53, "S 3p": 17, "Sr 4d": 7, "the rest": 23}, "shares_of_the_highest_filled_state_percent": {"S 3p": 73, "Ag 4d": 25, "the rest": 2}, "shares_of_the_lowest_empty_state_percent": {"Bi 6p": 53, "S 3p": 12, "Sr 4d": 7, "the rest": 29}}, "ground_state": {"method": "r²SCAN+rVV10", "program": "our DFT code", "energy_above_hull_meV_per_atom": 76, "magnetic_order": "none"}, "notes_on_the_results": {"notes": ["Part of Bi 6p lies far down, among the s bands, which pull its lower mark down to −12.2 eV, and can pull its centre too, which comes out at −4.81 eV, so neither is given as a value."]}, "run_times": {"this_property": ["Our DFT code, r²SCAN+rVV10 single point with density of states, 2 runs (8 atoms, 96 k-points, 936-point k-mesh for the density of states): 21 to 22 s each on 16 vCPUs (AMD EPYC).", "Of these, the runs added for the analysis of the shells (methods run: r²SCAN+rVV10) used 5.6 vCPU-minutes.", "Of these, the runs added for the analysis of the band edges (methods run: r²SCAN+rVV10) used 5.9 vCPU-minutes.", "A calculation may also rest on runs that weren't added for it."]}}